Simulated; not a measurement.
{"formula": "CaPd6Bi2", "space_group": "P-3m1", "property": "Bader charges", "method": {"name": "r²SCAN, with Bader's analysis of the density", "program": "our DFT code", "known_error": "In our tests on over 100 crystals, our DFT code's and VASP's mean charges of an element differed by 0.01 e in the median, and by about 0.3 e at most, in perchlorates, where our DFT code's match a calculation with all the electrons."}, "notes": ["Sites are numbered by element in the order of the structure's list, and are given only where an element's atoms differ by 0.05 e or more.", "A Bader charge is not an oxidation state: in a salt it's usually smaller, and in an alloy it also counts how the atoms share the space.", "Our own script averages the atoms' charges, and gives any maximum of the density on a bond between two like atoms of a non-metal or metalloid to those atoms.", "Electrons between the atoms, as in an electride, count as an atom's unless the density has a maximum there.", "The values leave out spin–orbit coupling."], "structure": {"cell": {"a": 4.659, "c": 9.038}, "sites": [["Ca", "1a", 0, 0, 0], ["Pd", "2c", 0, 0, 0.3433], ["Pd", "2d", "1/3", "2/3", 0.1706], ["Pd", "2d", "1/3", "2/3", 0.4715], ["Bi", "2d", "1/3", "2/3", 0.7663]], "relaxed_in": "r²SCAN", "starting_structure": "a calculated one from the Alexandria database"}, "values": {"mean_charges_e": {"Ca": 1.39, "Pd": -0.33, "Bi": 0.3}, "charges_of_unlike_sites_e": {"Pd1": -0.24, "Pd2": -0.62, "Pd3": -0.14}, "mean_basin_volumes_Å3": {"Ca": 13.3, "Pd": 18.6, "Bi": 22.4}}, "ground_state": {"method": "r²SCAN", "program": "our DFT code", "energy_above_hull_meV_per_atom": 59, "magnetic_order": "none"}, "run_times": {"this_property": ["Our DFT code, r²SCAN single point with Bader charges (9 atoms, 576 k-points): 23 s on 4 vCPUs (AMD EPYC)."]}}